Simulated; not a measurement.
{"material": "amorphous As₄₀Te₅₀Se₁₀", "nominal_atomic_percent": {"As": 40.0, "Se": 10.0, "Te": 50.0}, "how_its_cells_were_made": "A learned potential (a NEP) cooled 6 melts of about 100 atoms (starting temperature 1200 K) at 0.7 K/ps, under 0.3 GPa, and another, PET-MAD, annealed them. VASP, in r²SCAN+rVV10 without spin, then relaxed each glass's atoms and volume at 0 K. The melts were cooled under a load, which was chosen to bring six trial glasses near their measured densities. So fast a quench leaves more disorder than a real glass has, and the composition may really crystallise or unmix.", "cell": "Number 6 of 6. One cell's values scatter about the glass's.", "atoms_in_the_cell": {"As": 40, "Se": 10, "Te": 50}, "structure": {"method": "A learned potential's quench, last relaxed in r²SCAN+rVV10 by our DFT code.", "cubic_cell_side_angstrom": 14.761, "positions_angstrom": {"As": [[6.76, 1.89, 6.92], [1.87, 10.94, 4.51], [2.64, 3.96, 6.05], [12.22, 13.26, 1.01], [13.45, 1.47, 4.55], [14.61, 7.0, 10.86], [3.84, 12.33, 3.93], [5.57, 9.37, 10.05], [13.74, 1.8, 8.63], [1.11, 5.02, 0.66], [13.62, 4.68, 14.37], [5.1, 1.61, 11.89], [10.39, 14.39, 10.16], [11.93, 10.82, 0.4], [8.75, 6.67, 3.01], [7.84, 4.03, 10.46], [3.29, 13.44, 12.57], [7.75, 7.3, 12.17], [9.89, 7.82, 4.87], [3.06, 7.67, 5.47], [5.44, 3.93, 0.86], [11.24, 5.93, 5.78], [4.96, 0.84, 8.32], [2.57, 1.96, 0.11], [8.26, 11.47, 12.78], [5.42, 10.63, 3.04], [7.75, 3.37, 1.73], [13.49, 12.57, 4.89], [14.48, 8.53, 13.67], [13.99, 12.81, 9.04], [6.61, 13.69, 4.84], [13.31, 7.49, 2.81], [7.78, 13.94, 12.67], [7.72, 7.46, 5.99], [9.04, 4.86, 0.15], [2.75, 3.11, 3.64], [2.29, 11.17, 12.48], [14.37, 10.78, 14.7], [2.41, 11.01, 9.98], [14.71, 11.98, 12.58]], "Se": [[4.36, 4.73, 2.92], [10.18, 1.79, 9.05], [2.71, 9.81, 6.48], [7.67, 13.94, 10.29], [4.93, 2.77, 9.76], [0.96, 12.77, 5.78], [7.94, 4.49, 3.82], [4.76, 12.79, 6.13], [10.58, 5.79, 1.77], [12.53, 14.5, 5.99]], "Te": [[11.93, 7.29, 8.06], [5.14, 4.61, 6.57], [3.39, 7.4, 13.21], [14.67, 6.35, 8.31], [10.74, 8.84, 11.69], [2.46, 7.21, 10.56], [10.56, 13.49, 3.04], [4.94, 12.87, 14.53], [13.18, 14.56, 10.79], [11.31, 2.8, 3.79], [8.34, 13.58, 1.46], [10.61, 11.41, 7.96], [14.51, 4.52, 11.88], [11.02, 2.02, 1.14], [3.78, 10.61, 0.94], [9.75, 5.52, 11.52], [5.01, 1.31, 0.9], [3.29, 3.3, 12.74], [5.93, 5.8, 10.96], [5.82, 1.48, 4.52], [7.38, 6.89, 14.76], [9.09, 11.33, 5.58], [14.35, 13.45, 2.54], [12.41, 9.92, 2.85], [4.94, 11.88, 9.89], [11.96, 7.74, 13.93], [9.49, 4.56, 7.08], [0.8, 7.64, 1.16], [1.79, 13.48, 9.45], [13.49, 2.09, 14.71], [5.45, 9.24, 12.73], [10.33, 0.03, 12.76], [4.55, 8.15, 3.27], [13.92, 3.38, 6.31], [8.65, 7.17, 8.45], [7.43, 2.62, 12.66], [12.62, 9.75, 6.75], [8.22, 10.95, 0.61], [2.56, 1.49, 7.08], [8.12, 9.86, 9.54], [4.56, 7.1, 7.61], [6.78, 9.92, 6.08], [8.25, 14.44, 6.72], [1.33, 14.6, 13.94], [1.43, 2.46, 9.5], [0.44, 4.38, 3.12], [13.89, 10.6, 10.47], [12.08, 3.23, 10.13], [14.55, 7.91, 5.05], [10.81, 11.66, 12.19]]}}, "density": {"method": "The volume that VASP's r²SCAN+rVV10 gave after the learned potential's quench.", "known_error": "It was about 4% under the measured density in 32 chalcogenide glasses and films.", "g_per_cm3": 5.25}, "thermal_conductivity": {"method": "Calculated by the harmonic theory of Allen and Feldman, in r²SCAN+rVV10 without spin, by our plane-wave PAW DFT code. That relaxed the cell's atoms again at its volume, to 0.003 eV/Å, and found its force constants by perturbation theory, at 300 eV and Γ. They were interpolated to 4×4×4 wavevectors, with the long-ranged forces of the Born charges. A mode's diffusivity sums its couplings to the others by the heat flux, and we gave that sum's delta function a Gaussian's standard deviation of 0.31 meV, which is four spacings of the lower half of the modes. The modes have Bose–Einstein statistics, and the structure is frozen at every temperature. Anharmonicity, the long free paths of sound waves, any electrons' heat and a film's interfaces are left out.", "known_error": "It usually reads low, and it failed its check on changes. For about 35 chalcogenide glasses and films at room temperature, it gave a median of about 0.75 of the measured value, and 0.6 to 1.15 for eight in ten. Most bulk selenides read about 0.7, as did Ge₂Sb₂Te₅, the best-measured film, while one laboratory's films and two Te-rich glasses mostly read high. It followed the changes among bulk Ge–Ga–Se glasses, but among like tellurides it did worse than assuming none. Other temperatures are unchecked, and many such glasses soften or crystallise below 600 K.", "at_300_k_w_per_m_k": 0.137, "along_x_y_and_z_at_300_k_w_per_m_k": [0.129, 0.141, 0.142], "by_temperature_w_per_m_k": {"100 K": 0.129, "150 K": 0.134, "200 K": 0.136, "250 K": 0.137, "300 K": 0.137, "400 K": 0.138, "500 K": 0.138, "600 K": 0.138}}, "dielectric_response": {"method": "Perturbation theory in r²SCAN+rVV10 by our DFT code, on one shifted k-point, with the ions' part from the harmonic modes at Γ. One soft mode can dominate that part in a cell.", "known_error": "These weren't checked against measurements, and defect levels in a quenched cell's gap can inflate them. In 99 chalcogenide cells the electronic constant was a median 6% above that of a method in VASP, and the static one 9%. In this cell, the program warned that the k-points may be too few for this response.", "electronic_dielectric_constant": 15.6, "static_dielectric_constant": 29.3, "mean_born_charges_e": {"As": 1.13, "Se": -1.46, "Te": -0.61}}, "run_times": ["r²SCAN+rVV10 relaxation, perturbation theory with a field and Allen–Feldman sums in our DFT code (100 atoms): 3,080 s on 16 vCPUs (AMD EPYC)."]}